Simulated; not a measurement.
{"formula": "SrSn5", "space_group": "Immm", "property": "relaxed structure and formation energy", "method": {"name": "r²SCAN", "program": "dft", "known_error": "On alloys and other crystals with few anions or none in our tests, it missed measured formation enthalpies by 0.05 eV per atom and volumes by 1.5% on average. Its competing phases and elements may have used any of our builds. Put on one zero, their energies agreed within 0.13 meV per atom in nine of ten, but about one magnetic run in fifty ended in another state."}, "notes": ["A learned potential took the relaxation's first steps, and DFT finished it. No distortion of lower symmetry was looked for, except any that an order of spins or orbitals brings, so the crystal may be unstable against one.", "The values with spin–orbit coupling rest on a further run, with no atom moved. All the others leave it out.", "The hull is built from a list of measured and predicted phases of these elements, in the same method. Most of those were relaxed by a learned potential and then loosely by DFT, which in a few left the potential's cell as it was.", "The states at the Fermi level are averaged over about 0.1 eV.", "A label such as Sn1 counts that element's sites, in the structure's order.", "The formation energy is relative to fcc Sr (ferromagnetic in r²SCAN, unlike the real metal; the moments lower that metal by about 8 meV per Sr atom) and grey Sn.", "r²SCAN puts grey tin, the reference for Sn, about 0.1 eV per atom too far below white tin, the metal (against the real difference in Mehl et al., arXiv:2010.07168). So a metal's formation energy can be about 0.1 eV too high for each Sn atom, as our fit to measured intermetallics also finds, with a wide scatter. That changes its energy above the hull only where elemental Sn is a competing phase."], "caution": "Some of these results are doubtful; see the notes after them.", "values": {"formation_energy_eV_per_atom": -0.232, "energy_above_hull_meV_per_atom": 70, "cohesive_energy_eV_per_atom": 3.25, "band_gap_eV": 0.0, "states_at_fermi_level_per_eV_per_atom": 0.4, "unenhanced_sommerfeld_coefficient_mJ_per_K2_per_mol_of_atoms": 0.94, "density_g_per_cm3": 6.37, "volume_Å3_per_atom": 29.58, "magnetic_order": "none", "formation_energy_with_spin_orbit_eV_per_atom": -0.233, "band_gap_with_spin_orbit_eV": 0.0, "states_at_fermi_level_with_spin_orbit_per_eV_per_atom": 0.4, "dimensions_of_bonding": 3, "is_polar": false, "nearest_neighbours_Å": {"Sn–Sn": 2.94, "Sr–Sn": 3.57}, "neighbours": {"Sr": "14 Sn (10 at 3.57 and 4 at 3.97 Å)", "Sn1": "8 Sn at 3.25 Å and 2 Sr at 3.57 Å", "Sn2": "6 Sn at 2.94 to 3.62 Å and 3 Sr (2 at 3.57 and 1 at 3.97 Å)"}, "lowest_mixture_of_other_formulas": [{"formula": "SrSn2", "space_group": "P6_3mc", "share_of_atoms": 0.5, "formation_energy_eV_per_atom": -0.604, "structure_is_by_analogy": true}, {"formula": "Sn", "share_of_atoms": 0.5}], "energy_above_that_mixture_meV_per_atom": 70}, "structure": {"cell": {"a": 4.521, "b": 7.132, "c": 11.007}, "sites": [["Sr", "2a", 0, 0, 0], ["Sn", "2d", 0.5, 0, 0.5], ["Sn", "8l", 0, 0.2064, 0.3354]], "relaxed_in": "r²SCAN", "before_relaxation": {"source": "a calculated one from the Alexandria database", "space_group": "Immm", "cell": {"a": 4.625, "b": 7.117, "c": 10.887}, "sites": [["Sr", "2a", 0, 0, 0], ["Sn", "2d", 0.5, 0, 0.5], ["Sn", "8l", 0, 0.2099, 0.3358]]}}, "notes_on_the_results": {"notes": ["Learned potentials relaxed some other structures of this formula and put them higher, and DFT didn't calculate them, so one may still be lower. The nearest is in space group P6/mmm, and is estimated to lie about 30 meV per atom higher.", "The relaxed crystal is itself among the listed phases, one from Alexandria.", "No moments survive from a start with parallel spins."]}, "run_times": {"relaxation_and_ground_state": ["The learned potential PET-MAD, first guess at the structure, which DFT may not use (6 atoms): 12 s on 4 vCPUs (AMD EPYC).", "r²SCAN single point, 4 runs (6 atoms): from 8 s (192 k-points, light settings) to 12 s (192 k-points, spin-polarised, light settings) on 4 vCPUs (AMD EPYC), summing to 40 s.", "r²SCAN relaxation, 2 runs (6 atoms): 8 s (256 k-points, 5 steps) and 12 s (540 k-points, 6 steps) on 16 vCPUs (AMD EPYC).", "r²SCAN single point with band energies (6 atoms, 288 k-points, bands at 228 k-points): 9 s on 16 vCPUs (AMD EPYC).", "r²SCAN single point with density of states (6 atoms, 128 k-points, 1,024-point k-mesh for the density of states): 10 s on 4 vCPUs (AMD EPYC).", "r²SCAN+SOC single point with density of states (6 atoms, 128 k-points, 1,024-point k-mesh for the density of states): 24 s on 16 vCPUs (AMD EPYC).", "Together these used 18 vCPU-minutes."]}}